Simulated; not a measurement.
{"formula": "Y4CoSe3", "space_group": "P2/c", "property": "effective masses", "method": {"name": "r²SCAN without spin–orbit coupling or phonons, as the bare bands' conductivity masses, averaged over each edge's carriers at 300 K", "program": "The DFT code and BoltzTraP2 26.3.1", "known_error": "We have no test on magnets, whose masses depend strongly on the functional."}, "notes": ["A carrier's mass is the harmonic mean over directions.", "The distance to the next band is the least at one k-point, among the states within 0.1 eV of the edge.", "Spin–orbit coupling splits a degenerate valence top, and can make the holes' density-of-states mass lighter.", "The moments are held in their order, which a real crystal may have lost at 300 K. Another order, even of nearly the same energy, can halve or double a heavy mass.", "The remaining notes are on the crystal's structure and ground state.", "r²SCAN can choose the wrong magnetic order, or give one to a crystal that really has none."], "caution": "Some of these results are doubtful; see the notes after them.", "structure": {"cell": {"a": 7.192, "b": 8.21, "c": 6.949, "beta": 109.28}, "sites": [["Y", "4g", 0.2221, 0.1142, 0.0023], ["Y", "4g", 0.2311, 0.346, 0.4769], ["Co", "2e", 0, 0.1196, 0.25], ["Se", "2e", 0, 0.6151, 0.25], ["Se", "2f", 0.5, 0.3849, 0.25], ["Se", "2f", 0.5, 0.875, 0.25]], "relaxed_in": "r²SCAN", "starting_structure": "a calculated one from the Alexandria database"}, "values": {"electron_mass_mₑ": 0.88, "electron_masses_by_direction_mₑ": {"at 12° from [101]": 0.71, "at 10° from [10−1]": 0.9, "along b": 1.1}, "electron_density_of_states_mass_mₑ": 1.3, "effective_density_of_conduction_states_at_300_K_per_cm3": 3.7e+19, "distance_to_the_next_conduction_band_of_its_spin_eV": 0.02, "hole_mass_mₑ": 1.6, "hole_masses_by_direction_mₑ": {"at 6° from a": 1.2, "along b": 1.5, "at 6° from the normal to the ab plane": 2.9}, "hole_density_of_states_mass_mₑ": 2.9, "effective_density_of_valence_states_at_300_K_per_cm3": 1.2e+20, "distance_to_the_next_valence_band_of_its_spin_eV": 0.0}, "ground_state": {"method": "r²SCAN", "program": "dft", "energy_above_hull_meV_per_atom": 30, "magnetic_order": "antiferromagnetic"}, "notes_on_the_results": {"notes": ["Two bands of one spin meet at the valence top, to within 5 meV.", "The gap of these bands, 0.19 eV, is well under HSE06's, 0.44, but HSE06 can overstate the gaps of such compounds, so either may be the nearer.", "The real crystal may be a metal, without these band edges.", "The magnetic cell is twice as large as the crystal's primitive cell. That folds the bands, so the next band can be the same one, brought from another wavevector.", "The remaining notes are on the crystal's structure and ground state.", "Calculated moments can open a gap as narrow as this crystal's in one that is really a metal, as r²SCAN's do in TaSe₂, though a real gap may also be wider."]}, "run_times": {"this_property": ["r²SCAN single point with band energies, 7 runs (32 atoms, 75 k-points, spin-polarised): from 58 s (bands at 2 k-points) to 5.4 min (bands at 320 k-points) on 16 vCPUs (AMD EPYC), summing to 21 min.", "BoltzTraP2, band interpolation and Boltzmann transport (32 atoms, 16 bands, 501 irreducible k-points): 15 s on 4 vCPUs (AMD EPYC).", "Together these used 5.6 vCPU-hours."]}}